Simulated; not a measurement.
{"formula": "ZrTiC", "space_group": "Pmmn", "property": "electric field gradients and quadrupole couplings", "method": {"name": "r²SCAN", "program": "dft", "known_error": "In our tests on 74 crystals, none a known magnet or with a U, 83 quadrupole couplings lay typically 10% from the measured ones, but small ones can be far off, and in four salts with nearly degenerate d orbitals Fe's Mössbauer splittings were mostly 1.6 to 3 times too large."}, "notes": ["The gradients are for atoms at rest. Vzz is the tensor's principal value of largest size. A coupling is the size of eQVzz/h, for the isotope's tabulated quadrupole moment Q (Stone, IAEA, INDC(NDS)-0833, 2021).", "The gradients are those of the magnetic state, whose order, uneven filling of the orbitals or slight distortion can give a site a gradient or an asymmetry that the structure's symmetry forbids. Where it makes a site's atoms differ, the largest is given. An NQR line leaves out the hyperfine field of that order, which would split it."], "caution": "Some of these results are doubtful; see the notes after them.", "structure": {"origin_choice": 2, "cell": {"a": 3.227, "b": 4.257, "c": 6.69}, "sites": [["Zr", "2a", 0.25, 0.25, 0.145], ["Ti", "2a", 0.25, 0.25, 0.5936], ["C", "2b", 0.25, 0.75, 0.6199]], "relaxed_in": "r²SCAN", "starting_structure": "a calculated one from the Alexandria database"}, "values": {"sites": {"Zr": {"Vzz_1e21_V_per_m2": 10.1, "asymmetry": 0.05, "isotope": "91Zr", "quadrupole_coupling_size_MHz": 42.9, "highest_NQR_line_MHz": 12.9}, "Ti": {"Vzz_1e21_V_per_m2": -5.28, "asymmetry": 0.25, "Vzz_axis": "along b (towards a neighbouring C)", "isotope": "49Ti", "quadrupole_coupling_size_MHz": 31.6, "highest_NQR_line_MHz": 6.72}, "C": {"Vzz_1e21_V_per_m2": -0.32, "asymmetry": 0.79}}}, "ground_state": {"method": "r²SCAN", "program": "dft", "energy_above_hull_meV_per_atom": 56, "magnetic_order": "antiferromagnetic"}, "notes_on_the_results": {"notes": ["At Zr and C, a coarser mesh of k-points may change the gradient by up to a quarter, or by 0.04 × 10²¹ V/m² where it is small.", "The remaining notes are on the crystal's structure and ground state.", "Each spin is spread over several atoms or lies between them. The spin density's absolute value adds up to 0.44 μB per formula unit, and the moments within atomic spheres, without their signs, to 0.13. The state that counts as parallel spins has a net moment of 0.20 μB per formula unit, though part of that state's own spin density is opposed, so that its absolute value adds up to 0.42. DFT often gives a metal weak moments that the real one lacks, so this one's may not be real."]}, "run_times": {"this_property": ["r²SCAN single point with electric field gradients, 2 runs (12 atoms, spin-polarised): 1.7 min (486 k-points) and 2.9 min (1,040 k-points) on 4 vCPUs (Intel Xeon)."]}}